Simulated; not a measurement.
{"formula": "Rb3Dy2ErS6", "space_group": "C2/m", "property": "effective masses", "method": {"name": "r²SCAN+rVV10 without spin–orbit coupling or phonons, as the bare bands' conductivity masses, averaged over each edge's carriers at 300 K", "program": "Our DFT code and BoltzTraP2 26.3.1", "known_error": "We have no test with 4f electrons in the core, and in our tests against HSE06 with spin–orbit coupling, r²SCAN's mean masses were 8% off for the electrons of 12 semiconductors and 13% off for the holes of nine, which were mostly too light."}, "notes": ["A carrier's mass is the harmonic mean over directions.", "The distance to the next band is the least at one k-point, among the states within 0.1 eV of the edge.", "Real 4f levels, which are left out, can lie within the gap, and then take the place of a band edge.", "Spin–orbit coupling splits a degenerate valence top, and can make the holes' density-of-states mass lighter.", "Coordinates of k are in the reciprocal axes of the conventional cell.", "The remaining notes are on the crystal's structure and ground state.", "Dy and Er are calculated as trivalent, with their 4f electrons held in the core, so those moments and levels are left out. Their PAW files are pslibrary's, regenerated with an added f projector that was set by agreement with VASP.", "The gap in r²SCAN+rVV10 is usually too narrow, but the 4f levels that are left out, above all Pr's and Tb's, can really lie inside a wide gap, and make the real one narrower still."], "caution": "Some of these results are doubtful; see the notes after them.", "structure": {"cell": {"a": 6.968, "b": 12.069, "c": 7.954, "beta": 106.98}, "sites": [["Rb", "2a", 0, 0, 0], ["Rb", "4g", 0, 0.3329, 0], ["Dy", "4h", 0, 0.1666, 0.5], ["Er", "2d", 0, 0.5, 0.5], ["S", "4i", 0.2334, 0, 0.6933], ["S", "8j", 0.2299, 0.3345, 0.6931]], "relaxed_in": "r²SCAN+rVV10", "starting_structure": "a calculated one from the Alexandria database"}, "values": {"electron_mass_mₑ": 0.53, "electron_masses_by_direction_mₑ": {"along a": 0.48, "along b": 0.48, "normal to the ab plane": 0.66}, "electron_density_of_states_mass_mₑ": 1.3, "effective_density_of_conduction_states_at_300_K_per_cm3": 3.8e+19, "conduction_bottom_at": "zone-boundary point k = (0, 1, 0)", "distance_to_the_next_conduction_band_eV": 0.51, "hole_mass_mₑ": 0.9, "hole_masses_by_direction_mₑ": {"along b": 0.64, "along a": 0.64, "normal to the ab plane": 4.5}, "hole_density_of_states_mass_mₑ": 1.7, "effective_density_of_valence_states_at_300_K_per_cm3": 5.8e+19, "valence_top_at": "Γ", "distance_to_the_next_valence_band_eV": 0.0}, "ground_state": {"method": "r²SCAN+rVV10", "program": "our DFT code", "energy_above_hull_meV_per_atom": 0, "magnetic_order_without_4f_moments": "none"}, "notes_on_the_results": {"notes": ["Two bands meet at the valence top, to within 5 meV.", "A check of the slopes at some points suggests that the interpolation makes the holes about 8% too heavy."]}, "run_times": {"this_property": ["Our DFT code, r²SCAN+rVV10 single point with band energies, 6 runs (12 atoms, 30 k-points): from 7 s (bands at 55 k-points) to 25 s (bands at 297 k-points) on 16 vCPUs, summing to 1.7 min.", "BoltzTraP2, band interpolation and Boltzmann transport (12 atoms, 6 bands, 664 irreducible k-points): 23 s on 4 vCPUs (AMD EPYC).", "Together these used 29 vCPU-minutes."]}}